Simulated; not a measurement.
{"formula": "BaCoP2O7", "space_group": "P-1", "property": "infrared spectrum", "method": {"name": "r²SCAN+U (U = 2.3 eV on Co), from the harmonic vibrations at Γ and the Born charges, with those charges from Berry phases, and with the electronic permittivity in HSE06", "program": "dft", "known_error": "In our tests of r²SCAN on 200 measured infrared and Raman lines of 41 crystals, half of the frequencies were within 1.6% and nine in ten within 7%, soft ones worst, but no intensity was compared with a measurement; none of those tests was on a magnet."}, "notes": ["In our tests HSE06's electronic permittivity was 5% below the measured one in MnO, and 7 to 25% below PBEsol+U's in four oxides.", "By symmetry, the optical modes are 33Ag, seen in Raman spectra alone; and 30Au, seen in infrared spectra alone.", "Only a few kinds of bond are examined in naming a mode's motion, so it may also stretch others.", "The lines are at their harmonic, transverse frequencies. Stability away from Γ wasn't calculated. Intensities are areas, averaged over directions and for a mole of the formula as it's written. A relative one has the largest as 100, and is null where symmetry forbids the line. Only the main shares of the kinetic energy are given.", "The remaining notes are on the crystal's structure and ground state.", "In our tests on oxides, the gap in r²SCAN with a U missed measured ones by 0.5 eV on average, and was about as often too wide as too narrow.", "r²SCAN+U can choose the wrong magnetic order, or give one to a crystal that really has none."], "structure": {"cell": {"a": 5.337, "b": 7.33, "c": 7.596, "alpha": 102.75, "beta": 91.89, "gamma": 94.03}, "sites": [["Ba", "2i", 0.2037, 0.2761, 0.4316], ["Co", "2i", 0.1975, 0.1157, 0.8958], ["P", "2i", 0.2912, 0.6884, 0.9008], ["P", "2i", 0.2995, 0.7682, 0.2869], ["O", "2i", 0.0722, 0.8867, 0.2999], ["O", "2i", 0.1048, 0.8438, 0.9105], ["O", "2i", 0.2123, 0.52, 0.7554], ["O", "2i", 0.2726, 0.6262, 0.0912], ["O", "2i", 0.2957, 0.6511, 0.4272], ["O", "2i", 0.4394, 0.2278, 0.1059], ["O", "2i", 0.4533, 0.1113, 0.7032]], "relaxed_in": "r²SCAN+U (U = 2.3 eV on Co)", "starting_structure": "a measured one from the Crystallography Open Database"}, "values": {"infrared_active_lines": 30, "strongest_line_cm-1": 1057, "its_intensity_km_per_mol": 1273, "total_intensity_km_per_mol": 7022, "highest_polar_longitudinal_frequency_cm-1": 1260, "lines": [{"frequency_cm-1": 61, "symmetry": "Ag", "relative_intensity": null, "raman_active": true, "kinetic_energy": "Ba 54%, O 20%, Co 17%"}, {"frequency_cm-1": 70, "symmetry": "Au", "relative_intensity": 4, "raman_active": false, "kinetic_energy": "Ba 46%, O 29%, Co 16%"}, {"frequency_cm-1": 76, "symmetry": "Ag", "relative_intensity": null, "raman_active": true, "kinetic_energy": "Ba 67%, O 16%"}, {"frequency_cm-1": 98, "symmetry": "Au", "relative_intensity": 4, "raman_active": false, "kinetic_energy": "Ba 53%, O 24%"}, {"frequency_cm-1": 101, "symmetry": "Ag", "relative_intensity": null, "raman_active": true, "kinetic_energy": "Ba 61%, O 27%"}, {"frequency_cm-1": 108, "symmetry": "Ag", "relative_intensity": null, "raman_active": true, "kinetic_energy": "Ba 47%, Co 24%, O 21%"}, {"frequency_cm-1": 118, "symmetry": "Ag", "relative_intensity": null, "raman_active": true, "kinetic_energy": "Ba 44%, O 33%"}, {"frequency_cm-1": 129, "symmetry": "Au", "relative_intensity": 4, "raman_active": false, "kinetic_energy": "O 65%, Ba 18%"}, {"frequency_cm-1": 134, "symmetry": "Ag", "relative_intensity": null, "raman_active": true, "kinetic_energy": "O 62%, Co 23%"}, {"frequency_cm-1": 136, "symmetry": "Au", "relative_intensity": 1, "raman_active": false, "kinetic_energy": "O 52%, Ba 18%, Co 16%", "motion": "turns P₂O₇ groups"}, {"frequency_cm-1": 140, "symmetry": "Ag", "relative_intensity": null, "raman_active": true, "kinetic_energy": "O 47%, Co 32%"}, {"frequency_cm-1": 147, "symmetry": "Au", "relative_intensity": 10, "raman_active": false, "kinetic_energy": "O 57%, Co 19%"}, {"frequency_cm-1": 149, "symmetry": "Au", "relative_intensity": 9, "raman_active": false, "kinetic_energy": "O 42%, Ba 40%"}, {"frequency_cm-1": 154, "symmetry": "Ag", "relative_intensity": null, "raman_active": true, "kinetic_energy": "O 71%, P 24%"}, {"frequency_cm-1": 163, "symmetry": "Ag", "relative_intensity": null, "raman_active": true, "kinetic_energy": "O 75%, P 23%"}, {"frequency_cm-1": 172, "symmetry": "Au", "relative_intensity": 3, "raman_active": false, "kinetic_energy": "O 75%, Co 21%"}, {"frequency_cm-1": 178, "symmetry": "Ag", "relative_intensity": null, "raman_active": true, "kinetic_energy": "O 51%, Co 29%, P 17%"}, {"frequency_cm-1": 202, "symmetry": "Ag", "relative_intensity": null, "raman_active": true, "kinetic_energy": "O 72%, Co 25%"}, {"frequency_cm-1": 204, "symmetry": "Au", "relative_intensity": 4, "raman_active": false, "kinetic_energy": "O 75%, Co 17%", "motion": "bends P₂O₇ groups"}, {"frequency_cm-1": 205, "symmetry": "Ag", "relative_intensity": null, "raman_active": true, "kinetic_energy": "O 69%, Co 23%"}, {"frequency_cm-1": 215, "symmetry": "Au", "relative_intensity": 11, "raman_active": false, "kinetic_energy": "O 57%, Co 32%"}, {"frequency_cm-1": 232, "symmetry": "Ag", "relative_intensity": null, "raman_active": true, "kinetic_energy": "O 64%, Co 22%"}, {"frequency_cm-1": 243, "symmetry": "Au", "relative_intensity": 4, "raman_active": false, "kinetic_energy": "O 56%, Co 27%, P 16%"}, {"frequency_cm-1": 280, "symmetry": "Au", "relative_intensity": 4, "raman_active": false, "kinetic_energy": "O 85%", "motion": "bends P₂O₇ groups"}, {"frequency_cm-1": 281, "symmetry": "Ag", "relative_intensity": null, "raman_active": true, "kinetic_energy": "O 62%, Co 28%", "motion": "bends P₂O₇ groups"}, {"frequency_cm-1": 296, "symmetry": "Au", "relative_intensity": 17, "raman_active": false, "kinetic_energy": "O 54%, Co 39%"}, {"frequency_cm-1": 303, "symmetry": "Ag", "relative_intensity": null, "raman_active": true, "kinetic_energy": "O 62%, Co 32%"}, {"frequency_cm-1": 333, "symmetry": "Ag", "relative_intensity": null, "raman_active": true, "kinetic_energy": "O 89%", "motion": "bends P₂O₇ groups"}, {"frequency_cm-1": 343, "symmetry": "Au", "relative_intensity": 1, "raman_active": false, "kinetic_energy": "O 90%", "motion": "bends P₂O₇ groups"}, {"frequency_cm-1": 349, "symmetry": "Ag", "relative_intensity": null, "raman_active": true, "kinetic_energy": "O 88%", "motion": "bends P₂O₇ groups"}, {"frequency_cm-1": 353, "symmetry": "Au", "relative_intensity": 0, "raman_active": false, "kinetic_energy": "O 82%, P 15%", "motion": "bends P₂O₇ groups"}, {"frequency_cm-1": 372, "symmetry": "Au", "relative_intensity": 2, "raman_active": false, "kinetic_energy": "O 80%", "motion": "bends P₂O₇ groups"}, {"frequency_cm-1": 378, "symmetry": "Ag", "relative_intensity": null, "raman_active": true, "kinetic_energy": "O 81%, P 18%", "motion": "bends P₂O₇ groups"}, {"frequency_cm-1": 460, "symmetry": "Au", "relative_intensity": 2, "raman_active": false, "kinetic_energy": "O 92%", "motion": "bends P₂O₇ groups"}, {"frequency_cm-1": 461, "symmetry": "Ag", "relative_intensity": null, "raman_active": true, "kinetic_energy": "O 92%", "motion": "bends P₂O₇ groups"}, {"frequency_cm-1": 485, "symmetry": "Au", "relative_intensity": 7, "raman_active": false, "kinetic_energy": "O 83%, P 16%", "motion": "bends P₂O₇ groups"}, {"frequency_cm-1": 486, "symmetry": "Ag", "relative_intensity": null, "raman_active": true, "kinetic_energy": "O 85%", "motion": "bends P₂O₇ groups"}, {"frequency_cm-1": 496, "symmetry": "Ag", "relative_intensity": null, "raman_active": true, "kinetic_energy": "O 78%, P 22%", "motion": "bends P₂O₇ groups"}, {"frequency_cm-1": 499, "symmetry": "Au", "relative_intensity": 3, "raman_active": false, "kinetic_energy": "O 78%, P 21%", "motion": "bends P₂O₇ groups"}, {"frequency_cm-1": 530, "symmetry": "Ag", "relative_intensity": null, "raman_active": true, "kinetic_energy": "O 73%, P 26%", "motion": "bends P₂O₇ groups"}, {"frequency_cm-1": 538, "symmetry": "Au", "relative_intensity": 6, "raman_active": false, "kinetic_energy": "O 72%, P 26%", "motion": "bends P₂O₇ groups"}, {"frequency_cm-1": 555, "symmetry": "Au", "relative_intensity": 41, "raman_active": false, "kinetic_energy": "O 66%, P 31%", "motion": "bends P₂O₇ groups"}, {"frequency_cm-1": 565, "symmetry": "Ag", "relative_intensity": null, "raman_active": true, "kinetic_energy": "O 64%, P 33%", "motion": "bends P₂O₇ groups"}, {"frequency_cm-1": 575, "symmetry": "Au", "relative_intensity": 20, "raman_active": false, "kinetic_energy": "O 71%, P 26%", "motion": "bends P₂O₇ groups"}, {"frequency_cm-1": 585, "symmetry": "Ag", "relative_intensity": null, "raman_active": true, "kinetic_energy": "O 73%, P 24%", "motion": "bends P₂O₇ groups"}, {"frequency_cm-1": 616, "symmetry": "Au", "relative_intensity": 1, "raman_active": false, "kinetic_energy": "O 85%", "motion": "bends P₂O₇ groups"}, {"frequency_cm-1": 617, "symmetry": "Ag", "relative_intensity": null, "raman_active": true, "kinetic_energy": "O 85%", "motion": "bends P₂O₇ groups"}, {"frequency_cm-1": 753, "symmetry": "Au", "relative_intensity": 13, "raman_active": false, "kinetic_energy": "O 53%, P 47%", "motion": "stretches P–O symmetrically"}, {"frequency_cm-1": 769, "symmetry": "Ag", "relative_intensity": null, "raman_active": true, "kinetic_energy": "O 58%, P 42%", "motion": "stretches P–O symmetrically"}, {"frequency_cm-1": 908, "symmetry": "Au", "relative_intensity": 58, "raman_active": false, "kinetic_energy": "O 76%, P 24%", "motion": "stretches P–O"}, {"frequency_cm-1": 909, "symmetry": "Ag", "relative_intensity": null, "raman_active": true, "kinetic_energy": "O 78%, P 22%", "motion": "stretches P–O antisymmetrically"}, {"frequency_cm-1": 960, "symmetry": "Au", "relative_intensity": 56, "raman_active": false, "kinetic_energy": "O 79%, P 21%", "motion": "stretches P–O antisymmetrically"}, {"frequency_cm-1": 974, "symmetry": "Ag", "relative_intensity": null, "raman_active": true, "kinetic_energy": "O 91%", "motion": "stretches P–O"}, {"frequency_cm-1": 997, "symmetry": "Au", "relative_intensity": 30, "raman_active": false, "kinetic_energy": "O 88%", "motion": "stretches P–O"}, {"frequency_cm-1": 1012, "symmetry": "Ag", "relative_intensity": null, "raman_active": true, "kinetic_energy": "O 66%, P 34%", "motion": "stretches P–O antisymmetrically"}, {"frequency_cm-1": 1035, "symmetry": "Au", "relative_intensity": 8, "raman_active": false, "kinetic_energy": "O 67%, P 33%", "motion": "stretches P–O"}, {"frequency_cm-1": 1042, "symmetry": "Ag", "relative_intensity": null, "raman_active": true, "kinetic_energy": "O 74%, P 26%", "motion": "stretches P–O"}, {"frequency_cm-1": 1057, "symmetry": "Au", "relative_intensity": 100, "raman_active": false, "kinetic_energy": "O 60%, P 40%", "motion": "stretches P–O antisymmetrically"}, {"frequency_cm-1": 1063, "symmetry": "Ag", "relative_intensity": null, "raman_active": true, "kinetic_energy": "O 58%, P 42%", "motion": "stretches P–O antisymmetrically"}, {"frequency_cm-1": 1135, "symmetry": "Ag", "relative_intensity": null, "raman_active": true, "kinetic_energy": "O 58%, P 42%", "motion": "stretches P–O antisymmetrically"}, {"frequency_cm-1": 1137, "symmetry": "Au", "relative_intensity": 59, "raman_active": false, "kinetic_energy": "O 56%, P 44%", "motion": "stretches P–O antisymmetrically"}, {"frequency_cm-1": 1205, "symmetry": "Au", "relative_intensity": 67, "raman_active": false, "kinetic_energy": "O 58%, P 42%", "motion": "stretches P–O antisymmetrically"}, {"frequency_cm-1": 1217, "symmetry": "Ag", "relative_intensity": null, "raman_active": true, "kinetic_energy": "O 57%, P 43%", "motion": "stretches P–O antisymmetrically"}]}, "ground_state": {"method": "r²SCAN+U", "program": "dft", "energy_above_hull_meV_per_atom": 0, "magnetic_order": "antiferromagnetic"}, "notes_on_the_results": {"notes": ["The Born charges, as means over directions and each element's atoms, are 2.80 for Ba, 2.25 for Co, 3.49 for P and −1.72 for O. A line's dipole needn't follow from the mean Born charges, since their principal values run from 1.86 to 2.70 for Co and from −2.89 to −1.03 for O."]}, "run_times": {"this_property": ["r²SCAN+U finite-difference Γ-point phonons with their ground state (44 atoms, 18 k-points, spin-polarised): 4.7 h on 16 vCPUs (AMD EPYC).", "r²SCAN+U single point with Berry-phase polarisation, 67 runs (44 atoms, 3×3×3 k-mesh, spin-polarised): 3.5 to 8.3 min each on 16 vCPUs, summing to 6.1 h.", "HSE06 single point (44 atoms, 8 k-points, spin-polarised): 28 min on 16 vCPUs (AMD EPYC).", "HSE06 DFPT permittivity and Born charges with their ground state (44 atoms, 8 k-points, spin-polarised): 61 min on 32 vCPUs (AMD EPYC).", "Together these used 213 vCPU-hours."]}}